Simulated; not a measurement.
{"material": "amorphous Zr₄₁Ca₂₇Hf₂₃Cu₉", "nominal_atomic_percent": {"Ca": 27.0, "Cu": 9.0, "Hf": 23.0, "Zr": 41.0}, "how_its_cells_were_made": "The learned potential PET-MAD-S 1.6 cooled 6 melts of about 100 atoms (starting temperature 2400 to 2700 K) at 27 to 30 K/ps, with its pressure corrected to DFT's, to 45% of their starting temperature, and then to 300 K in a few ps. VASP, in r²SCAN at one k-point, without spin, then relaxed each glass's atoms and volume at 0 K. So fast a quench leaves more disorder than a real glass has, and the composition may really crystallise or unmix.", "caution": "Some of these results are doubtful; see the notes after them.", "cell": "Number 2 of 6. One cell's values scatter about the glass's.", "atoms_in_the_cell": {"Ca": 27, "Cu": 10, "Hf": 23, "Zr": 41}, "structure": {"method": "A learned potential's quench, relaxed in r²SCAN by VASP.", "cubic_cell_side_angstrom": 13.802, "positions_angstrom": {"Ca": [[3.67, 12.48, 8.82], [5.95, 4.26, 11.82], [7.35, 13.47, 6.95], [7.85, 1.09, 13.16], [8.86, 3.27, 6.2], [11.34, 4.42, 8.35], [4.58, 7.08, 9.8], [6.31, 2.48, 8.98], [5.84, 9.77, 7.63], [4.47, 0.46, 12.26], [11.62, 2.83, 0.63], [7.99, 6.01, 8.78], [11.39, 7.33, 10.62], [10.43, 6.31, 0.18], [2.71, 7.7, 6.66], [9.53, 3.82, 11.52], [10.2, 13.37, 1.14], [5.32, 5.27, 6.38], [13.24, 12.33, 1.42], [9.94, 1.03, 9.36], [4.28, 10.11, 11.35], [7.01, 12.44, 10.19], [8.96, 9.38, 9.06], [7.4, 7.85, 12.51], [10.12, 11.94, 11.39], [10.38, 9.71, 0.32], [6.43, 11.39, 0.06]], "Cu": [[10.02, 0.57, 6.29], [4.57, 7.51, 12.78], [2.86, 9.72, 8.6], [10.42, 7.28, 7.59], [10.96, 0.92, 12.24], [1.71, 10.66, 1.46], [5.89, 2.7, 0.97], [4.64, 13.35, 6.39], [7.66, 12.69, 2.21], [12.15, 4.79, 11.87]], "Hf": [[3.51, 1.65, 7.8], [2.08, 3.0, 5.51], [5.01, 8.47, 1.54], [11.43, 9.47, 6.48], [11.7, 6.29, 5.45], [1.1, 3.27, 2.23], [3.33, 3.14, 0.07], [0.21, 0.81, 3.81], [8.02, 9.95, 2.72], [4.32, 6.17, 3.43], [13.3, 7.84, 7.86], [0.83, 2.51, 8.31], [1.29, 5.82, 4.21], [5.58, 0.44, 2.41], [1.27, 13.67, 6.46], [2.62, 8.72, 3.49], [13.03, 3.72, 4.67], [8.17, 3.99, 1.09], [3.55, 10.97, 5.61], [1.49, 0.53, 10.58], [1.16, 11.56, 4.07], [12.3, 10.36, 9.4], [3.99, 3.09, 2.95]], "Zr": [[2.32, 5.98, 1.28], [5.38, 5.55, 0.76], [5.76, 8.73, 4.45], [8.67, 9.98, 5.53], [2.66, 0.27, 1.53], [12.84, 2.25, 10.73], [12.4, 12.5, 5.5], [0.59, 10.59, 7.13], [9.81, 4.89, 3.52], [11.19, 10.63, 3.48], [3.23, 0.27, 4.23], [8.43, 6.88, 5.33], [2.86, 3.08, 10.66], [11.0, 1.74, 3.8], [2.28, 8.71, 13.52], [13.65, 8.62, 4.78], [0.48, 5.24, 10.08], [9.34, 12.76, 4.32], [10.62, 8.04, 3.49], [13.4, 9.95, 12.55], [6.3, 11.83, 4.42], [0.26, 5.14, 7.0], [10.22, 12.0, 7.59], [1.94, 12.1, 13.04], [13.8, 6.84, 13.16], [5.39, 2.04, 5.34], [12.71, 5.62, 2.39], [13.05, 12.97, 11.8], [12.45, 1.53, 6.51], [13.72, 8.6, 1.81], [4.0, 11.36, 2.58], [8.16, 1.7, 3.27], [6.78, 4.37, 3.61], [1.3, 8.21, 10.48], [0.64, 3.82, 12.82], [13.02, 13.33, 8.71], [2.73, 5.74, 12.14], [7.59, 6.91, 2.25], [0.71, 1.13, 13.55], [1.12, 11.19, 10.23], [2.93, 4.61, 8.25]]}}, "density": {"method": "The volume that VASP's r²SCAN gave after the learned potential's quench.", "known_error": "Against 31 measured amorphous metals it was 3% high on average, and its root-mean-square error in a change was 9%.", "g_per_cm3": 6.04}, "resistivity": {"method": "Calculated by the Kubo–Greenwood formula, in r²SCAN without spin, by our plane-wave PAW DFT code, at 500 eV on a shifted 3×3×3 mesh. The formula's delta function is broadened to a half-width of 0.1 eV at 1/e of its height. The conductivity is averaged over the axes. The structure is VASP's relaxed one, with no thermal motion, so the temperature enters only by the Fermi function. Spin–orbit coupling, localisation beyond the cell, and a real sample's impurities, voids and surfaces are left out.", "known_error": "It narrowly missed our bar on 93 measured amorphous metals with under 40% of Mn, Fe and Co. It was about 10% low on average, and the root-mean-square error of the logarithm was 26% (32% among films), against 53% for one constant. By a split made afterwards, the 71 that are based on transition metals give 21% against 28%, with 83% of clearly different pairs in the right order, where our bar is 85%. All ten that measure over 300 µΩ cm came out at 0.4 to 0.7 of that. Only one of the 93 held nitrogen, and none was a boride or phosphide of an early transition metal.", "at_300_k_microohm_cm": 205.0, "at_other_broadenings_microohm_cm": {"0.05 eV": 203.0, "0.2 eV": 201.0, "0.4 eV": 191.0}, "notes_on_the_results": {"cautions": ["The ten checked alloys that were calculated at over 200 µΩ cm came out at 0.5 to 1.4 of their measured values, and mostly too low."]}}, "density_of_states": {"method": "Our sums over the same levels, in r²SCAN without spin, by our plane-wave PAW DFT code, each broadened by exp(−x²/s²) with s = 0.15 eV, and counting both spins.", "known_error": "It wasn't checked against measurements. A measured Sommerfeld coefficient is larger than the bare one, by the electrons' coupling to vibrations and spins.", "at_the_fermi_level_per_ev_and_atom": 0.96}, "notes_on_the_results": {"caution": ["Some or all of this alloy's cells have partly unmixed, into domains about as wide as a cell. So the values can depend on the cell's size, and needn't be a uniform glass's."]}, "run_times": ["r²SCAN ground state and Kubo–Greenwood sums in our DFT code (101 atoms): 710 s on 16 vCPUs (AMD EPYC)."]}